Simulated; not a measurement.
{"formula": "YPd5S", "space_group": "P4/mmm", "property": "optical response and colour of a metal", "method": {"name": "r²SCAN", "program": "dft", "known_error": "In our tests on 21 metals, its reflectance near 633 nm missed the measured one by 4 percentage points in the median, but by 19 to 28 in copper, TiN and AuAl₂, and in an earlier test by 38 in VN."}, "notes": ["The spectrum is that of independent particles, without local fields or spin–orbit coupling. The free electrons' damping isn't calculated, but taken as 0.1 eV. The transitions between bands are smeared by 0.1 eV, and their lifetimes, which would smooth peaks and dips, are left out.", "A reflectance is a flat surface's at normal incidence, and the colour is that of its mirror reflection in daylight. They and ε are means over polarisations. The film is free-standing and has that mean ε, and the sunlight is AM1.5G. The sphere is far smaller than the wavelength, and a value for a range is a mean over photon energy.", "The lowest plasmon is taken as the first energy at which ε₁ rises through zero with an ε₂ under 2, or under 5 if that zero is sharp."], "structure": {"cell": {"a": 4.065, "c": 7.015}, "sites": [["Y", "1a", 0, 0, 0], ["Pd", "1c", 0.5, 0.5, 0], ["Pd", "4i", 0, 0.5, 0.2953], ["S", "1d", 0.5, 0.5, 0.5]], "relaxed_in": "r²SCAN", "starting_structure": "a guess, made by putting other elements into a structure that a learned potential had relaxed, and scaling its cell"}, "values": {"unscreened_plasma_energy_of_free_electrons_eV": 2.96, "least_unscreened_plasma_energy_over_polarisations_eV": 2.87, "polarisation_of_plasmon_and_onset": "none, as they are those of the mean ε", "lowest_plasmon_eV": null, "interband_onset_eV": null, "reflectance_percent": {"450 nm": 44, "550 nm": 49, "633 nm": 53, "650 nm": 53}, "permittivity_at_633_nm": {"ε1": 1.3, "ε2": 20}, "interband_ε2": {"0.5 eV": 37, "0.75 eV": 20, "1 eV": 21, "1.25 eV": 26, "1.5 eV": 30, "2 eV": 20, "3 eV": 13, "5 eV": 9.4}, "colour_CIELAB": {"L*": 76, "a*": 2, "b*": 5, "C*": 6}, "sunlight_absorbed_by_an_opaque_piece_percent": 48, "daylight_through_a_10_nm_film_percent": 27, "width_of_hyperbolic_range_eV": 0.0, "absorption_of_a_small_sphere_in_water_um2_per_um3": {"400 to 700 nm": 16, "700 to 1350 nm": 4.3}, "mean_interband_ε2_from_800_to_2500_nm": 25}, "ground_state": {"method": "r²SCAN", "program": "dft", "energy_above_hull_meV_per_atom": 125, "magnetic_order": "none"}, "notes_on_the_results": {"notes": ["The free electrons' plasma energy is 2.96 eV (3.0 across c and 2.9 along c). The mean ε₁ first rises through zero at 0.71 eV, but with an ε₂ of 24 that is too damped to count as a plasmon. The mean ε has no plasmon up to 24 eV.", "Up to 8 eV, the mean ε₂ of the transitions between bands has local peaks of 30 at 1.4 eV and 5.3 at 7.0 eV. It is already over 1 at 0.3 eV, the lowest energy that is looked at, so no onset is given.", "At 633 nm, depending on the polarisation, it reflects 53% across c and 51% along c, a contrast of 3 points by the unrounded values.", "The absorption of a small sphere of it in water has no strong, clear peak between 0.5 and 5 eV, but rises to 53 μm² per μm³ by 5 eV. The sphere's plasmon needs ε₁ near −3.5 and a small ε₂.", "From 4.96 eV to 5.72 eV, ε₁ is negative for one polarisation and positive for another, and that is the widest of several such stretches. But to count as hyperbolic it has to be larger in size than ε₂ in both, and no such range is 0.05 eV wide. Within that stretch it comes nearest at 5.24 eV, where ε is −3.1 + 7.8i across c and 1.7 + 7.4i along c."]}, "run_times": {"this_property": ["r²SCAN single point with independent-particle optics (7 atoms, 486 k-points, 120 bands, k·p interpolation between the k-points): 88 s on 4 vCPUs (AMD EPYC)."]}}